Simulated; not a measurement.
{"formula": "Ba2IBrF2", "space_group": "P4mm", "property": "effective masses", "method": {"name": "r²SCAN+rVV10 without spin–orbit coupling or phonons, as the bare bands' conductivity masses, averaged over each edge's carriers at 300 K", "program": "The DFT code and BoltzTraP2 26.3.1", "known_error": "In our tests against HSE06 with spin–orbit coupling, r²SCAN's mean masses were 8% off for the electrons of 12 semiconductors and 13% off for the holes of nine, which were mostly too light."}, "notes": ["A carrier's mass is the harmonic mean over directions.", "The distance to the next band is the least at one k-point, among the states within 0.1 eV of the edge.", "Spin–orbit coupling on its heavy atoms can change the masses markedly.", "Spin–orbit coupling splits a degenerate valence top, and can make the holes' density-of-states mass lighter.", "The remaining notes are on the crystal's structure and ground state.", "The gap of a halide in r²SCAN+rVV10 is typically 25 to 35% too narrow, by our tests.", "With spin–orbit coupling a gap in r²SCAN+rVV10 is usually too narrow, so it needn't be nearer the real one than the gap without."], "values": {"electron_mass_mₑ": 0.49, "electron_masses_by_direction_mₑ": {"in the ab plane": 0.39, "along c": 0.99}, "electron_density_of_states_mass_mₑ": 0.53, "effective_density_of_conduction_states_at_300_K_per_cm3": 9.7e+18, "conduction_bottom_at": "Γ", "distance_to_the_next_conduction_band_eV": 0.75, "hole_mass_mₑ": 2.2, "hole_masses_by_direction_mₑ": {"in the ab plane": 1.6, "along c": 18}, "hole_density_of_states_mass_mₑ": 4.0, "effective_density_of_valence_states_at_300_K_per_cm3": 2e+20, "valence_top_at": "Γ", "distance_to_the_next_valence_band_eV": 0.0}, "structure": {"cell": {"a": 4.556, "c": 7.802}, "sites": [["Ba", "1a", 0, 0, 0], ["Ba", "1b", 0.5, 0.5, 0.3538], ["I", "1a", 0, 0, 0.5435], ["Br", "1b", 0.5, 0.5, 0.8537], ["F", "2c", 0.5, 0, 0.1819]], "relaxed_in": "r²SCAN+rVV10", "starting_structure": "a calculated one from the Materials Project"}, "ground_state": {"method": "r²SCAN+rVV10", "program": "dft", "energy_above_hull_meV_per_atom": 9, "magnetic_order": "none"}, "notes_on_the_results": {"notes": ["Two bands meet at the valence top, to within 5 meV."]}, "run_times": {"this_property": ["r²SCAN+rVV10 single point with band energies, 4 runs (6 atoms, 75 k-points): from 8 s (bands at 20 k-points) to 25 s (bands at 101 k-points) on 4 vCPUs (Intel Xeon), summing to 61 s.", "r²SCAN+rVV10 single point with band energies, 2 runs (6 atoms, 75 k-points, bands at 320 k-points): 9 to 11 s each on 16 vCPUs (AMD EPYC).", "BoltzTraP2, band interpolation and Boltzmann transport (6 atoms, 4 bands, 220 irreducible k-points): 12 s on 4 vCPUs (Intel Xeon).", "Together these used 10 vCPU-minutes."]}}